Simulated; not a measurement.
{"formula": "C10H23NOZn", "space_group": "P-1", "property": "band gap", "method": {"name": "HSE06, without phonons or spin–orbit coupling, but for the values that name the coupling", "program": "dft", "known_error": "In our tests on crystals of molecules or rare-gas atoms, HSE06's gap was 2 to 4.6 eV narrower than our G₀W₀'s and 3.8 narrower than one measured band gap, though 0.3 above one edge of absorption."}, "caution": "The crystal's structure or ground state is in some doubt; see the notes after the results.", "structure": {"cell": {"a": 8.625, "b": 8.487, "c": 9.378, "alpha": 70.04, "beta": 76.15, "gamma": 62.57}, "sites": [["N", "2i", 0.253, 0.1399, 0.2236], ["H", "2i", 0.0185, 0.171, 0.3768], ["H", "2i", 0.0421, 0.3933, 0.1333], ["H", "2i", 0.0977, -0.0079, 0.286], ["H", "2i", 0.0999, 0.3394, 0.4388], ["H", "2i", 0.1036, 0.212, 0.0479], ["H", "2i", 0.1428, 0.4972, 0.2714], ["H", "2i", 0.1239, 0.881, 0.0259], ["H", "2i", 0.209, -0.0352, 0.4345], ["H", "2i", 0.1273, 0.112, 0.7798], ["H", "2i", 0.2376, 0.3297, 0.0065], ["H", "2i", 0.2714, 0.4031, 0.425], ["H", "2i", 0.2113, 0.7015, 0.9345], ["H", "2i", 0.2231, 0.9446, 0.6748], ["H", "2i", 0.2, 0.4195, 0.7089], ["H", "2i", 0.3172, 0.6832, 0.084], ["H", "2i", 0.3234, 0.092, 0.6603], ["H", "2i", 0.4024, 0.0963, 0.3869], ["H", "2i", 0.2758, 0.5319, 0.7837], ["H", "2i", 0.4219, 0.6099, 0.3447], ["H", "2i", 0.2659, 0.5929, 0.586], ["H", "2i", 0.4123, 0.377, 0.0803], ["H", "2i", 0.4938, 0.7118, 0.4317], ["H", "2i", 0.5094, 0.3446, 0.2372], ["Zn", "2i", 0.4575, 0.8958, 0.1557], ["C", "2i", 0.1374, 0.0641, 0.3373], ["C", "2i", 0.1529, 0.2781, 0.0963], ["C", "2i", 0.2037, 0.3721, 0.3608], ["C", "2i", 0.2453, 0.7783, 0.9855], ["C", "2i", 0.2514, 1.0136, 0.7382], ["C", "2i", 0.3365, 0.2131, 0.2931], ["C", "2i", 0.2977, 0.4755, 0.6881], ["C", "2i", 0.3555, 0.8746, 0.8728], ["C", "2i", 0.4737, 0.2731, 0.1815], ["C", "2i", 0.5149, 0.6713, 0.3266], ["O", "2i", 0.3903, 0.9709, 0.9484]], "relaxed_in": "r²SCAN+rVV10", "starting_structure": "a measured one from the Crystallography Open Database"}, "values": {"band_gap_eV": 5.31, "gap_type": "direct", "valence_top_at": "Γ", "conduction_bottom_at": "Γ", "least_direct_gap_eV": 5.31, "band_gap_with_spin_orbit_eV": 5.31}, "ground_state": {"method": "r²SCAN+rVV10", "program": "dft", "energy_above_hull_meV_per_atom": 102, "band_gap_eV": 4.3, "magnetic_order": "none"}, "notes_on_the_results": {"notes": ["Spin–orbit coupling doesn't change the gap in r²SCAN on this structure, and so is taken not to change HSE06's.", "The remaining notes are on the crystal's structure and ground state.", "The crystal's relaxation moved far from the starting structure.", "Its volume ends 7% smaller than in the measured structure from which it began. The calculation leaves out thermal and zero-point expansion."]}, "run_times": {"this_property": ["HSE06 single point with band energies (72 atoms, 12 k-points, bands at 6 k-points): 38 s on 16 vCPUs (AMD EPYC).", "r²SCAN single point, 2 runs (72 atoms): 7 s (18 k-points) and 25 s (80 k-points) on 16 vCPUs (AMD EPYC).", "r²SCAN single point with band energies, 2 runs (72 atoms, 18 k-points): 9 s (bands at 7 k-points) and 26 s (bands at 96 k-points) on 16 vCPUs (AMD EPYC).", "r²SCAN+SOC single point with band energies (72 atoms, 18 k-points, with a search for the band edges over many further k-points): 40 s on 16 vCPUs (AMD EPYC).", "Together these used 39 vCPU-minutes.", "Of these, the runs added for a study of the band edges with spin–orbit coupling (methods run: r²SCAN, r²SCAN+SOC) used 29 vCPU-minutes.", "A calculation may also rest on runs that weren't added for it."]}}